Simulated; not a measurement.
{"formula": "Ba4BiBr3", "space_group": "Cmmm", "property": "electric field gradients and quadrupole couplings", "method": {"name": "r²SCAN+rVV10", "program": "dft", "known_error": "In our tests on 74 crystals, 83 quadrupole couplings of various elements lay typically 10% from the measured ones, and within 25% four times in five, though small ones can be far off."}, "notes": ["The gradients are for atoms at rest. Vzz is the tensor's principal value of largest size. A coupling is the size of eQVzz/h, for the isotope's tabulated quadrupole moment Q (Stone, IAEA, INDC(NDS)-0833, 2021, and for Bi arXiv:2503.19488). A site's number counts its element's sites in the structure's order. The gradients are calculated with harder PAW data than usual, which can change the gradients at elements other than Bi by about a tenth.", "Spin–orbit coupling is left out, which can move the gradients at and beside Bi. In our tests it moved some heavy elements' by next to nothing, and Bi's in Bi₂Se₃ by over half."], "structure": {"cell": {"a": 9.346, "b": 13.469, "c": 4.888}, "sites": [["Ba", "4g", 0.248, 0, 0], ["Ba", "4j", 0, 0.2489, 0.5], ["Bi", "2c", 0.5, 0, 0.5], ["Br", "2d", 0, 0, 0.5], ["Br", "4e", 0.25, 0.25, 0]], "relaxed_in": "r²SCAN+rVV10", "starting_structure": "a calculated one from the Alexandria database"}, "values": {"sites": {"Ba1": {"Vzz_1e21_V_per_m2": 6.61, "asymmetry": 0.65, "isotope": "137Ba", "quadrupole_coupling_size_MHz": 37.7, "highest_NQR_line_MHz": 20.1}, "Ba2": {"Vzz_1e21_V_per_m2": -7.38, "asymmetry": 0.33, "isotope": "137Ba", "quadrupole_coupling_size_MHz": 42.1, "highest_NQR_line_MHz": 21.4}, "Bi": {"Vzz_1e21_V_per_m2": -9.59, "asymmetry": 0.15, "Vzz_axis": "along c", "isotope": "209Bi", "quadrupole_coupling_size_MHz": 97.9, "highest_NQR_line_MHz": 16.3}, "Br1": {"Vzz_1e21_V_per_m2": -3.49, "asymmetry": 0.08, "isotope": "79Br", "quadrupole_coupling_size_MHz": 26.1, "highest_NQR_line_MHz": 13.1}, "Br2": {"Vzz_1e21_V_per_m2": -3.8, "asymmetry": 0.22, "isotope": "79Br", "quadrupole_coupling_size_MHz": 28.4, "highest_NQR_line_MHz": 14.3}}}, "ground_state": {"method": "r²SCAN+rVV10", "program": "dft", "energy_above_hull_meV_per_atom": 47, "magnetic_order": "none"}, "notes_on_the_results": {"notes": ["By Löwdin's projections, Bi's p orbital along the axis of Vzz holds 1.30 electrons, and the two across it 1.30 each on average. These counts move charge from anions to cations, so they compare only between sites with like neighbours, and to about 0.03 electron. In our tests an imbalance of under 0.2 electron followed the gradient poorly.", "At Ba1, Ba2, Br1 and Br2, a coarser mesh of k-points may change the gradient by up to a quarter, or by 0.04 × 10²¹ V/m² where it is small."]}, "run_times": {"this_property": ["r²SCAN+rVV10 single point with electric field gradients, 2 runs (8 atoms, 800 eV cutoff): 41 s (672 k-points) and 46 s (1,296 k-points) on 16 vCPUs (AMD EPYC).", "r²SCAN+rVV10 single point (8 atoms, 288 k-points): 6 s on 16 vCPUs (AMD EPYC).", "Together these used 25 vCPU-minutes."]}}